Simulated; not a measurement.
{"material": "amorphous Zr₃₇La₃₁Al₂₅Si₇ oxide", "nominal_atomic_percent": {"Al": 9.19, "La": 11.4, "O": 63.24, "Si": 2.57, "Zr": 13.6}, "how_its_cells_were_made": "The learned potential PET-MAD-S 1.6 cooled 6 melts of about 99 atoms (starting temperature 3900 to 4300 K) at 86 to 96 K/ps, with its pressure corrected to DFT's, to 45% of their starting temperature, and then to 300 K in a few ps. VASP, in r²SCAN+rVV10 without spin, then relaxed each glass's atoms and volume at 0 K. Springs kept the hot anions from pairing. So fast a quench leaves more disorder than a real glass has, and the composition may really crystallise or unmix.", "cells": 6, "density": {"method": "The volume that VASP's r²SCAN+rVV10 gave after the learned potential's quench.", "known_error": "It was 4% from the measured density (root mean square) in 45 oxide glasses and dense films.", "g_per_cm3": 5.13}, "thermal_conductivity": {"method": "Calculated by the harmonic theory of Allen and Feldman, in r²SCAN+rVV10 without spin, by our plane-wave PAW DFT code. That relaxed each cell's atoms again at its volume, to 0.003 eV/Å, and found its force constants by perturbation theory, at 500 eV and Γ. They were interpolated to 4×4×4 wavevectors, with the long-ranged forces of the Born charges. A mode's diffusivity sums its couplings to the others by the heat flux, and we gave that sum's delta function a Gaussian's standard deviation of 1.1 to 1.2 meV, which is four spacings of the lower half of the modes. The modes have Bose–Einstein statistics, and the structure is frozen at every temperature. Anharmonicity, the long free paths of sound waves, any electrons' heat and a film's interfaces are left out.", "known_error": "It usually reads low, and it failed its check on films. For about 55 bulk oxide glasses at room temperature, it gave a median 0.8 of the measured value, and 0.65 to 1.1 for eight in ten. About a quarter of those were measured as diffusivities, which we multiplied by our own heat capacities. For 19 oxide and nitride films the median was 0.8 too, but that range was 0.5 to 1.6, and it predicted the changes between one laboratory's films no better than assuming none. In–Zn and In–Ga–Zn oxides read 0.45 to 0.75, and no oxide of Hf or Zr could be checked. Other temperatures are nearly unchecked, and the cold values can be much lower still, as Si₃N₄'s was at 100 K.", "numerical_tests": "In tests on three to fourteen oxide cells each, other k-points, a higher cutoff or HSE06 moved the value at 300 K by under 2%. Twice the atoms moved Al₂O₃'s by 2%, and SiO₂'s by −1 ± 8%. VASP's force constants, with our own sum, agreed within 3% in two cells.", "cautions": ["Some of these results are doubtful; see the notes after them."], "at_300_k_w_per_m_k": 0.841, "its_standard_error_over_the_cells": 0.02, "by_cell_at_300_k_w_per_m_k": {"1": 0.799, "2": 0.851, "3": 0.834, "4": 0.912, "5": 0.831, "6": 0.818}, "thermal_diffusivity_at_300_k_mm2_per_s": 0.367, "by_temperature_w_per_m_k": {"100 K": 0.416, "150 K": 0.581, "200 K": 0.7, "250 K": 0.783, "300 K": 0.841, "400 K": 0.913, "500 K": 0.953, "600 K": 0.977}, "notes_on_the_results": {"cautions": ["In cell 4, some interpolated modes away from Γ are imaginary, and are left out.", "In cell 4, halving or doubling the Gaussian changes the value at 100 K by 14%."]}}, "minimum_thermal_conductivity": {"method": "Cahill and Pohl's formula, for comparison, with the speeds of sound from Voigt's averages of VASP's r²SCAN+rVV10 elastic constants. For those a learned potential proposed how the ions follow a strain.", "known_error": "For about 75 oxides and nitrides, the value at 300 K was a median 1.0 times the measured one, and 0.7 to 1.6 for eight in ten. Such cells' Young's moduli average about a fifth under the measured ones, so the speeds are probably a tenth low.", "longitudinal_and_transverse_speeds_km_per_s": [5.4, 2.81], "at_300_k_w_per_m_k": 0.96, "at_high_temperature_w_per_m_k": 1.1}, "thermodynamics": {"method": "Our harmonic sums over the same r²SCAN+rVV10 modes of our DFT code, at constant volume.", "known_error": "They weren't checked against measurements. They leave out anharmonicity, expansion, the glass transition and the configurational entropy.", "heat_capacity_j_per_g_k": {"100 K": 0.184, "150 K": 0.278, "200 K": 0.352, "250 K": 0.407, "300 K": 0.448, "400 K": 0.501, "500 K": 0.531, "600 K": 0.55}, "vibrational_entropy_at_300_k_j_per_k_and_mole_of_atoms": 19.5, "zero_point_energy_mev_per_atom": 70.7}, "vibrations": {"method": "Our sums over the same harmonic r²SCAN+rVV10 modes and Allen–Feldman diffusivities of our DFT code, with the cells pooled. A participation ratio is 1 where all atoms share a mode's energy equally.", "known_error": "They weren't checked against measurements. In four cells of various glasses, VASP's wavenumbers agreed within about 5 cm⁻¹ (root mean square). So small a cell describes the lowest band poorly, and overstates a localised mode's participation ratio.", "columns": ["per cent of the modes", "their mean diffusivity in mm²/s", "per cent of the conductivity at 300 K", "their mean participation ratio at Γ", "per cent of the infrared intensity at Γ, by the Born charges of every cell"], "by_wavenumber_per_cm": {"0 to 100": [8.9, 0.599, 19.3, 0.19, 1.6], "100 to 200": [17.9, 0.416, 26.1, 0.34, 7.7], "200 to 300": [16.8, 0.343, 18.8, 0.43, 14.9], "300 to 400": [15.0, 0.333, 14.6, 0.4, 20.7], "400 to 500": [13.0, 0.31, 10.2, 0.36, 17.9], "500 to 600": [9.9, 0.3, 6.3, 0.32, 12.6], "600 to 700": [7.0, 0.237, 2.9, 0.24, 7.4], "700 to 800": [5.5, 0.167, 1.3, 0.15, 6.5], "800 to 900": [3.4, 0.12, 0.4, 0.07, 6.4], "900 to 1000": [2.3, 0.076, 0.1, 0.05, 3.1], "1000 to 1100": [0.4, 0.068, 0.0, 0.04, 1.1]}}, "dielectric_response": {"method": "Perturbation theory in r²SCAN+rVV10 by our DFT code, on a shifted 2×2×2 mesh, with the ions' part from the harmonic modes at Γ. One soft mode can dominate that part in a cell, so these are medians over every cell.", "known_error": "These weren't themselves checked against measurements. In 356 oxide cells both constants were a median 2% above those of a method in VASP, whose static constant erred by about 25% against measured oxides. That one was 1.6 to 1.8 times too high for five of nine films with much La or Zr, and only 0.4 to 0.6 of the four highest measured constants, those of Nb₂O₅, SrTa₂O₆, LaLuO₃ and a bismuth borate.", "electronic_dielectric_constant": 3.94, "static_dielectric_constant": 18.6, "mean_born_charges_e": {"Al": 2.83, "La": 4.15, "O": -2.34, "Si": 3.32, "Zr": 4.83}}, "run_times": ["r²SCAN+rVV10 relaxation, perturbation theory with a field and Allen–Feldman sums in our DFT code, 6 runs (98 to 103 atoms): 479 to 608 s each on 16 vCPUs (AMD EPYC)."]}